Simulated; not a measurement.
{"formula": "SrPtGa6", "space_group": "P4/mmm", "property": "Bader charges", "method": {"name": "r²SCAN, with Bader's analysis of the density", "program": "our DFT code", "known_error": "In our tests on over 100 crystals, our DFT code's and VASP's mean charges of an element differed by 0.01 e in the median, and by about 0.3 e at most, in perchlorates, where our DFT code's match a calculation with all the electrons."}, "notes": ["Sites are numbered by element in the order of the structure's list, and are given only where an element's atoms differ by 0.05 e or more.", "A Bader charge is not an oxidation state: in a salt it's usually smaller, and in an alloy it also counts how the atoms share the space.", "Our own script averages the atoms' charges, and gives any maximum of the density on a bond between two like atoms of a non-metal or metalloid to those atoms.", "Electrons between the atoms, as in an electride, count as an atom's unless the density has a maximum there.", "The values leave out spin–orbit coupling."], "structure": {"cell": {"a": 4.375, "c": 8.112}, "sites": [["Sr", "1a", 0, 0, 0], ["Pt", "1b", 0, 0, 0.5], ["Ga", "2h", 0.5, 0.5, 0.1528], ["Ga", "4i", 0, 0.5, 0.3311]], "relaxed_in": "r²SCAN", "starting_structure": "a calculated one from the Open Quantum Materials Database"}, "values": {"mean_charges_e": {"Sr": 1.36, "Pt": -1.38, "Ga": 0.0}, "charges_of_unlike_sites_e": {"Ga1": -0.51, "Ga2": 0.26}, "mean_basin_volumes_Å3": {"Sr": 19.0, "Pt": 23.7, "Ga": 18.8}}, "ground_state": {"method": "r²SCAN", "program": "our DFT code", "energy_above_hull_meV_per_atom": 0, "magnetic_order": "none"}, "run_times": {"this_property": ["Our DFT code, r²SCAN single point with Bader charges (8 atoms, 576 k-points): 28 s on 4 vCPUs (AMD EPYC)."]}}